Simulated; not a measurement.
{"formula": "SrZn2Si2", "space_group": "I4/mmm", "property": "plasma frequency and Fermi velocity", "method": {"name": "r²SCAN", "program": "The DFT code and BoltzTraP2 26.3.1", "known_error": "In our tests on 28 metals, its plasma frequencies missed the measured ones by 13% in the median and were mostly too high, most of all in the magnets Fe and FeSn, at 1.7 and 2.6 times the measured."}, "notes": ["BoltzTraP2 interpolated the bands from 9666 irreducible k-points. The sums over the Fermi surface are at 300 K, without spin–orbit coupling. The plasma frequency is Drude's, unscreened. All electrons are taken to have one mean free path λ, which isn't calculated. Correlations that make electrons heavier are left out."], "caution": "The crystal's structure or ground state is in some doubt; see the notes after the results.", "structure": {"cell": {"a": 4.327, "c": 10.152}, "sites": [["Sr", "2a", 0, 0, 0], ["Zn", "4d", 0, 0.5, 0.25], ["Si", "4e", 0, 0, 0.3821]], "relaxed_in": "r²SCAN", "starting_structure": "a calculated one from the Alexandria database"}, "values": {"plasma_frequency_eV": 4.09, "rms_fermi_velocity_1e5_m_per_s": 9.11, "resistivity_times_mean_free_path_1e-16_ohm_m2": 27.6, "lowest_plasma_frequency_eV": 3.3, "highest_plasma_frequency_eV": 4.43, "resistivity_times_mean_free_path_along_best_axis_1e-16_ohm_m2": 24.6, "resistivity_times_mean_free_path_along_worst_axis_1e-16_ohm_m2": 36.8}, "ground_state": {"method": "r²SCAN", "program": "dft", "energy_above_hull_meV_per_atom": 0, "magnetic_order": "none"}, "notes_on_the_results": {"notes": ["The plasma frequency is 4.43 eV in the ab plane and 3.30 along c, with a root mean square of 4.09. On their own k-mesh, these sums have 0.15 states per eV and atom at the Fermi level.", "The resistivity times λ is 24.6 × 10⁻¹⁶ Ω m² in the ab plane and 36.8 along c, with a harmonic mean of 27.6.", "The remaining notes are on the crystal's structure and ground state.", "Learned potentials relaxed some other structures of this formula and put them higher, and DFT didn't calculate them, so one may still be lower."]}, "run_times": {"this_property": ["r²SCAN single point with band energies, 7 runs (5 atoms, 512 k-points): from 10 s (bands at 89 k-points) to 19 s (bands at 320 k-points) on 4 vCPUs (AMD EPYC), summing to 95 s.", "r²SCAN single point with band energies, 6 runs (5 atoms, 512 k-points): from 10 s (bands at 525 k-points) to 21 s (bands at 3,562 k-points) on 16 vCPUs (AMD EPYC), summing to 94 s.", "BoltzTraP2, band interpolation and Boltzmann transport, 4 runs (5 atoms, 4 bands): from 6 s (89 irreducible k-points) to 14 s (1,224 irreducible k-points) on 4 vCPUs (AMD EPYC), summing to 33 s.", "BoltzTraP2, band interpolation and Boltzmann transport, 2 runs (5 atoms, 4 bands): 74 s (3,562 irreducible k-points) and 7.8 min (9,666 irreducible k-points) on 32 vCPUs (AMD EPYC).", "Together these used 5.4 vCPU-hours."]}}